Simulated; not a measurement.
{"formula": "RbTaS3", "space_group": "P2_1/m", "property": "refractive index and optical absorption", "method": {"name": "r²SCAN+rVV10 by independent particles, moved to HSE06's gap, without excitons, local fields, phonons or spin–orbit coupling", "program": "dft", "known_error": "In our tests on 54 crystals with direct gaps over 1.2 eV, it missed the refractive index measured below the gap by 3% on average, while Abbe numbers were about a quarter too high, and absorption near the edge was often only half the measured."}, "notes": ["The onsets share the error of HSE06's gap. In our tests on 150 semiconductors to which it gave 1 to 4 eV, HSE06 missed the measured gap by 0.3 eV on average, and was up to about 1 eV too narrow in ionic ones.", "Coordinates of k are in the reciprocal axes of the conventional cell."], "caution": "The crystal's structure or ground state is in some doubt; see the notes after the results.", "structure": {"cell": {"a": 6.543, "b": 6.551, "c": 6.307, "beta": 97.37}, "sites": [["Rb", "2e", 0.132, 0.25, 0.3318], ["Ta", "2e", 0.5827, 0.25, 0.947], ["S", "2e", 0.8796, 0.25, 0.8149], ["S", "4f", 0.3787, 0.508, 0.7556]], "relaxed_in": "r²SCAN+rVV10", "starting_structure": "a calculated one from the Alexandria database"}, "values": {"refractive_index_at_long_wavelengths": 2.46, "electronic_permittivity": 6.11, "refractive_index_at_589_nm": 2.8, "refractive_index_at_589_nm_by_polarisation": {"nearly perpendicular to the ab plane": 2.48, "at 5° from a": 2.55, "along b": 3.37}, "birefringence_at_long_wavelengths": 0.514, "birefringence_at_589_nm": 0.898, "abbe_number": null, "onset_of_direct_absorption_at_1_per_μm_eV": 1.68, "onset_above_band_gap_eV": 0.16, "onset_of_direct_absorption_at_10_per_μm_eV": 2.27, "direct_absorption_at_589_nm_per_μm": 8.5, "efficiency_of_an_ideal_solar_cell_0.5_μm_thick_by_direct_absorption_percent": 25.7}, "ground_state": {"method": "r²SCAN+rVV10", "program": "dft", "energy_above_hull_meV_per_atom": 5, "magnetic_order": "none"}, "notes_on_the_results": {"notes": ["Every transition is moved up by 0.52 eV, which makes the least direct gap 1.58 eV, as in HSE06. The band gap in HSE06 is 1.51 eV, and without phonons nothing is absorbed between the two.", "The transition across r²SCAN+rVV10's least direct gap, at a point near k = (0.3, 0, −0.5), is weak: its Kane energy 2|p|²/m is 0.12 eV, as a mean over polarisations. The first transition at that point whose mean Kane energy is 1 eV or more lies 0.78 eV higher.", "Some polarisation reaches 1 per μm at 1.60 eV, and at 3.28 eV all of them do, a spread of 1.68 eV. The first polarisation lies along b and the last at 24° from a, 90° apart.", "Up to 9 eV, the mean ε₂, smoothed by 0.1 eV, has peaks of 4.4 at 2.4 eV, 7.3 at 4.3 eV, 4.8 at 6.0 eV and 5.4 at 6.7 eV.", "Light of 589 nm lies above the direct gap, so the index there is the real part of a complex one, which we haven't tested and which can change fast with the wavelength. The mean index doesn't rise from 656 nm to 486, where it is 2.93 and 2.35, so it has no Abbe number.", "The mean indices, the absorption, its onsets and the efficiency are from n and k averaged over the three principal polarisations, whose permittivities are the eigenvalues of the complex tensor. The electronic permittivity is the mean of those eigenvalues in the static limit, and so needn't be the mean index squared. At 589 nm the three polarisations have indices of 2.48, 2.55 and 3.37, and coefficients 4πk/λ of 0.49, 0.10 and 25 per μm. The onsets that are given for single polarisations are for linear ones, which needn't be these. Where the polarisations differ much, a real film or powder can be far from their mean, depending on its grains' size and orientation.", "Sunlight (AM1.5G) offers 28.5 mA/cm² above the band gap of 1.51 eV, of which a film 500 nm thick on a mirror, with no reflection at its front, absorbs 23.1 by direct transitions. With only the radiative loss of a perfect absorber with that gap, a film's efficiency would be 25.7%.", "The remaining notes are on the crystal's structure and ground state.", "The crystal's relaxation moved far from the starting structure.", "The crystal lies 5 meV per atom above another structure of this formula, one built by analogy with a form of CsTaS₃, in space group Pnma.", "At its size, the gap in r²SCAN+rVV10 is typically 20 to 40% too narrow, by our tests, and can be under half the real one."]}, "run_times": {"this_property": ["HSE06 single point with band energies (10 atoms, 60 k-points, bands at 4 k-points): 17 s on 16 vCPUs (AMD EPYC).", "r²SCAN+rVV10 single point with independent-particle optics (10 atoms, 72 k-points, 36-point k-mesh for the optics, 99 bands, k·p interpolation between the k-points): 56 s on 4 vCPUs (AMD EPYC).", "r²SCAN+rVV10 single point with independent-particle optics (10 atoms, 72 k-points, 1 k-point for the optics, 26 empty bands): 19 s on 4 vCPUs (AMD EPYC).", "Together these used 9.5 vCPU-minutes."]}}